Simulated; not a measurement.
{"formula": "Mo2Co3Rh3", "space_group": "P-6m2", "property": "magnetic ground state among collinear orders", "method": {"name": "r²SCAN", "program": "dft", "known_error": "On metals of V to Ni other than oxides and halides in our tests, it told rightly whether a magnet has a net moment or is an antiferromagnet in 82 of 96, made strong magnets' net moments 14% too large on average, and gave moments to 13 of 22 that have no magnetic order. Its competing phases and elements may have used any of our builds. Put on one zero, their energies agreed within 0.13 meV per atom in nine of ten, but about one magnetic run in fifty ended in another state."}, "notes": ["The moments are spins alone, and a site's is that within a sphere whose radius is about 0.4 of its atom's shortest bond.", "A label such as Mo1 counts that element's sites, in the structure's order.", "r²SCAN puts the magnetic metals Cr, Fe and Co too low in energy beside many of their compounds, so one that has been made can seem unstable, most of all where that element is among its competing phases.", "Plain r²SCAN's moments in the antiferromagnetic metals that we tested were about right where the measured ones are large, but 1 to 2 μB too high where those are about 2 μB or less. Plain r²SCAN also gives moments, small or large, to many metals that have no magnetic order."], "caution": "Some of these results are doubtful; see the notes after them.", "structure": {"cell": {"a": 5.322, "c": 4.249}, "sites": [["Mo", "1a", 0, 0, 0], ["Mo", "1d", "1/3", "2/3", 0.5], ["Co", "3j", 0.4985, 0.5015, 0], ["Rh", "3k", 0.8307, 0.1693, 0.5]], "relaxed_in": "r²SCAN", "starting_structure": "a calculated one from the Open Quantum Materials Database"}, "values": {"magnetic_order": "antiferromagnetic", "kind_of_order_is_decided_in_this_method": true, "net_moment_μB_per_formula_unit": 0.0, "site_moments_μB": {"Mo1": [0.04, -0.04], "Mo2": [0.09, -0.09], "Co": [1.7, -1.7, 1.49, -1.49], "Rh": [0.17, -0.17, 0.13, -0.13]}, "list_of_orders": [{"order": "the ground state's order (spins opposed in 2/3 of the Co–Co pairs at 2.65 Å, none at 2.67 Å and none at 4.24 Å)", "energy_meV_per_magnetic_atom": -3.3}, {"order": "parallel spins", "energy_meV_per_magnetic_atom": 0}, {"order": "spins opposed in none of the Co–Co pairs at 2.65 Å, 2/3 at 2.67 Å and none at 4.24 Å", "energy_meV_per_magnetic_atom": 1.3}, {"order": "spins opposed in none of the Co–Co pairs at 2.65 Å, none at 2.67 Å and half at 4.24 Å", "energy_meV_per_magnetic_atom": 13.4}]}, "ground_state": {"method": "r²SCAN", "program": "dft", "energy_above_hull_meV_per_atom": 89}, "notes_on_the_results": {"notes": ["By their coarse meshes of k-points, the list's energies can be several meV off.", "Spins are opposed in 2/3 of the Co–Co pairs at 2.64 Å and in none at 2.69 Å. The spins form (100) layers 2.3 Å apart, two up and two down.", "This is the lowest state found from 12 collinear starts. The list's distances and energies, per Co, are from rougher runs with fewer k-points, on the structure relaxed from parallel spins. With the two compared states relaxed and with the full k-points, this state lies 6.2 meV per Co below parallel spins. The list leaves out further states, from +16.0 up.", "In its magnetic order, a distortion shifts atoms by up to 0.03 Å, which is averaged out in the structure that is given."]}}